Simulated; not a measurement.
{"reaction": "SiI4 + H2S → SiI3(SH) + HI", "what": "Exchange of I in silicon tetraiodide with H2S, in the gas", "ligands": {"SH": "sulfanyl"}, "about": "Each species is calculated as one uncharged molecule in vacuum, in its lowest form found, whatever its form in a real solid, liquid or vapour. Molecules are chosen to fill series, and some have never been made.", "series": ["Exchange of I in MI4 with H2S, in the gas", "Exchange of X in SiX4 with H2S, in the gas", "Exchange of I in SiI4 with a co-reactant, in the gas"], "method": {"program": "The DFT code, in Gaussian basis sets, with all electrons and scalar relativity (X2C).", "structures": "Shapes, conformers and spins were searched with the learned potential OrbMol-v2. The lowest few of each spin were then relaxed in PBE0-D3(BJ), which also gave the harmonic vibrations. That used x2c-TZVPPall on C and H, and the energies' basis on other atoms.", "energies": "Single points on those structures, each with a search for lower electronic states, in x2c-TZVPPall (quadruple zeta from K on) with added diffuse functions, and with no counterpoise correction. Open shells are unrestricted, and so is a singlet where that lowers it. Each species has the spin that is lowest in ωB97M-V, which is the main method. ωB97M(2) is a double hybrid.", "CCSD(T)": "On restricted Hartree–Fock orbitals, in x2c-TZVPPall, plus MP2's change on going to x2c-QZVPPall with added diffuse functions. Hf to Hg instead have cc-pwCVTZ-PP and cc-pwCVQZ-PP, with core potentials. The valence is correlated, with any shells just under it, and the rest is frozen. It isn't extrapolated to a complete basis.", "thermal_terms": "An ideal gas at 1 bar, of rigid rotors with PBE0-D3(BJ)'s unscaled harmonic vibrations. The entropy of modes under about 100 cm⁻¹ is damped by Grimme's formula. Only one conformer counts, so entropies and free energies of floppy molecules are rough. All the methods share these terms, and the spin–orbit shift.", "charges_and_bond_orders": "Intrinsic charges and spin populations come from the DFT code's own form of intrinsic atomic orbitals, and bond orders are Wiberg–Mayer indices in similar orbitals.", "spin_orbit_coupling": "Its shift is that of self-consistent two-component PBE0, in a triple-zeta basis with spin–orbit core potentials on heavy atoms. A light degenerate radical has its first-order lowering instead, and a free F, Cl or Br atom has its hydride's shift plus that lowering (an atom's from the DFT code's built-in PBE atom)."}, "check_against_measurements": "This reaction counts as unchecked, as the check had too few cases like it. On 30 measured exchange enthalpies (nearly all the mean, per ligand, of replacing all of a centre's halides, methyls or hydrides with HF or water), ωB97M-V is off by a mean of 5 kJ/mol (11%), and passes the marks that were set beforehand.", "check_of_the_search": "Of 139 random reactions that were searched again, with 2.5 times the effort and other random starts, 0 of 263 species and 2 of 32 saddles came out over 4 kJ/mol lower. The largest fall in a barrier was 41 kJ/mol (13%). The reaction enthalpies moved by a mean of 0.1 kJ/mol (0.04%). That leaves out 1 whose repeat hadn't ended.", "products_less_reactants": {"enthalpy_at_298_K_kJ_per_mol": {"ωB97M-V": 16.4, "PBE0-D3(BJ)": 17.9, "r²SCAN-D4": 15.6, "ωB97M(2)": 19.6, "CCSD(T)": 18.0}, "agreement": "The 5 values agree on its sign. They span 4 kJ/mol, or 24% of ωB97M-V's.", "its_parts_kJ_per_mol": {"ωB97M-V electronic energy": 17.9, "spin–orbit shift": 1.4, "PBE0-D3(BJ) zero-point energy": -2.3, "heating to 298 K": -0.6}, "PBE0-D3(BJ)_entropy_at_298_K_J_per_mol_K": 18, "ωB97M-V_Gibbs_energy_at_1_bar_kJ_per_mol": {"298 K": 11, "500 K": 6, "700 K": 1}, "D3(BJ)_dispersion's_part_of_PBE0's_value_kJ_per_mol": 0.8}, "barrier": {"path": "One step, in the reactant's spin, in which one molecule of the co-reactant binds to the centre, and passes a hydrogen to the leaving ligand's donor atom. No other mechanism was searched, and one may be faster. Any complex of the two reactants isn't calculated here. Where a Lewis acid meets a base such as NH3 or H2O, the barrier from their complex can be higher by 100 kJ/mol or more.", "search": "It's the lowest found in 16 tries with the learned potential OrbMol-v2, refined in PBE0-D3(BJ). It was followed downhill to both sides in PBE0-D3(BJ) too.", "check_against_measurements": "This kind of step is unchecked, as the check had no such case. A check on 9 measured activation energies (of β-hydride elimination from alkyls of B, Al and Ga, and of the decay of SiH4, Si2H6 and GeH4) missed its marks, as only 5 gave a saddle in PBE0. With ωB97M-V added for such saddles, 9 of the same cases give one, and ωB97M-V is off by a mean of 10 kJ/mol (6.3%), and most on Si2H6, whose saddle lies under its products. Its changes between like molecules are 83% off, and too few are clear for a verdict.", "from_the_separate_reactants_to_the_saddle_without_tunnelling": {"enthalpy_at_298_K_kJ_per_mol": {"ωB97M-V": 138.7, "PBE0-D3(BJ)": 114.3, "r²SCAN-D4": 118.5, "ωB97M(2)": 141.6, "CCSD(T)": 140.3}, "agreement": "The 5 values agree on its sign. They span 27 kJ/mol, or 20% of ωB97M-V's.", "its_parts_kJ_per_mol": {"ωB97M-V electronic energy": 142.1, "spin–orbit shift": -1.3, "PBE0-D3(BJ) zero-point energy": 1.2, "heating to 298 K": -3.4}, "PBE0-D3(BJ)_entropy_at_298_K_J_per_mol_K": -134, "ωB97M-V_Gibbs_energy_at_1_bar_kJ_per_mol": {"298 K": 179, "500 K": 207, "700 K": 234}, "D3(BJ)_dispersion's_part_of_PBE0's_value_kJ_per_mol": -17.6}, "saddle_in_PBE0-D3(BJ)": {"imaginary_wavenumber_cm⁻¹": 257, "breaking": [{"bond": "S–H", "length_Å": 1.448, "order": 0.69}, {"bond": "Si–I", "length_Å": 3.028, "order": 0.36}], "forming": [{"bond": "I–H", "length_Å": 2.154, "order": 0.26}, {"bond": "Si–S", "length_Å": 2.286, "order": 0.69}], "moving_hydrogen's_intrinsic_charge_e": 0.13, "centre's_intrinsic_charge_e": 0.48, "atoms_Å": "Si 0.000 0.000 0.000; I -1.591 -1.807 -0.287; I 1.950 -0.934 -1.316; I -2.263 1.706 1.067; I 1.147 0.441 2.099; S -0.161 1.698 -1.522; H -1.042 2.360 -0.582; H 1.002 2.269 -1.153"}}, "rates": {"method": "Transition-state theory for this one path, with no tunnelling or recrossing, for a free precursor molecule in 100 Pa of the co-reactant. It's capped where the step or its reverse would outrun the collisions of hard spheres 5 Å across. Where the two bind by over about 90 kJ/mol, most of the precursor can be held as their complex, and reacts more slowly than this. It's the forward rate alone, in the high-pressure limit, so a small molecule at a reactor's pressure can be far slower, and a surface far faster. The rates aren't checked against measurements, and an error of 10 kJ/mol changes one 8-fold at 300 °C. The methods share their entropies, whose error can be tenfold too, and isn't in the spread.", "200 °C": {"log10_of_the_rate_per_s": {"ωB97M-V": -12.4, "PBE0-D3(BJ)": -9.7, "r²SCAN-D4": -10.2, "ωB97M(2)": -12.7, "CCSD(T)": -12.6}, "spread_across_methods_in_powers_of_ten": 3.0, "in_ωB97M-V": {"set_by": "the saddle", "ΔH_kJ_per_mol": 139, "log10_of_the_prefactor_of_exp(−ΔH/RT)_per_s": 3.0}}, "300 °C": {"log10_of_the_rate_per_s": {"ωB97M-V": -9.7, "PBE0-D3(BJ)": -7.4, "r²SCAN-D4": -7.8, "ωB97M(2)": -9.9, "CCSD(T)": -9.8}, "spread_across_methods_in_powers_of_ten": 2.5, "in_ωB97M-V": {"set_by": "the saddle", "ΔH_kJ_per_mol": 140, "log10_of_the_prefactor_of_exp(−ΔH/RT)_per_s": 3.1}}, "400 °C": {"log10_of_the_rate_per_s": {"ωB97M-V": -7.7, "PBE0-D3(BJ)": -5.8, "r²SCAN-D4": -6.2, "ωB97M(2)": -8.0, "CCSD(T)": -7.9}, "spread_across_methods_in_powers_of_ten": 2.1, "in_ωB97M-V": {"set_by": "the saddle", "ΔH_kJ_per_mol": 141, "log10_of_the_prefactor_of_exp(−ΔH/RT)_per_s": 3.2}}}, "species": [{"species": "SiI4", "name": "silicon tetraiodide", "formula": "I4Si", "spin": "singlet", "starts_relaxed": {"by the learned potential": 16, "by DFT, until clearly higher": 3}, "in_PBE0-D3(BJ)": {"bonds_to_the_centre": [{"ligand": "I", "count": 4, "distances_Å": {"Si–I": 2.431}, "bond_order": 0.96, "relaxed_force_constant_N_per_m": 180, "ligand's_intrinsic_charge_e": -0.11}], "angles_degrees": {"I–Si–I": [109, 110]}, "centre's_charge_e": {"intrinsic": 0.43, "Bader": 2.06}, "dipole_moment_D": 0.0, "highest_filled_level_eV": -7.71, "orbital_gap_eV": 5.07, "zero_point_energy_kJ_per_mol": 10.8, "entropy_at_298_K_J_per_mol_K": 401, "strongest_harmonic_infrared_bands_[cm⁻¹,km/mol]": [[412, 295]], "atoms_Å": "Si 0.000 0.000 0.000; I -1.613 -1.079 -1.464; I 2.185 0.000 -1.063; I -0.695 2.290 0.425; I 0.121 -1.213 2.103"}}, {"species": "H2S", "name": "hydrogen sulfide", "formula": "H2S", "smiles": "S", "spin": "singlet"}, {"species": "SiI3(SH)", "name": "triiodo(sulfanyl)silane", "formula": "HI3SSi", "spin": "singlet", "starts_relaxed": {"by the learned potential": 24, "by DFT, until clearly higher": 3}, "in_PBE0-D3(BJ)": {"bonds_to_the_centre": [{"ligand": "I", "count": 3, "distances_Å": {"Si–I": 2.436}, "bond_order": 0.94, "relaxed_force_constant_N_per_m": 177, "ligand's_intrinsic_charge_e": -0.13}, {"ligand": "SH", "count": 1, "distances_Å": {"Si–S": 2.117}, "bond_order": 0.97, "relaxed_force_constant_N_per_m": 247, "ligand's_intrinsic_charge_e": -0.15}], "angles_degrees": {"I–Si–I": [108, 110], "I–Si–S": [105, 112]}, "centre's_charge_e": {"intrinsic": 0.53, "Bader": 2.24}, "dipole_moment_D": 0.72, "highest_filled_level_eV": -7.61, "orbital_gap_eV": 5.35, "zero_point_energy_kJ_per_mol": 34.3, "entropy_at_298_K_J_per_mol_K": 418, "strongest_harmonic_infrared_bands_[cm⁻¹,km/mol]": [[219, 22], [409, 217], [544, 73], [760, 14], [2687, 4]], "atoms_Å": "Si 0.000 0.000 0.000; I -0.022 -2.149 -1.146; I -2.218 0.987 -0.016; I 0.744 -0.374 2.289; S 1.219 1.412 -1.002; H 2.336 0.675 -0.860"}}, {"species": "HI", "name": "hydrogen iodide", "formula": "HI", "smiles": "I", "spin": "singlet"}], "run_times": ["search over shapes, conformers and spins, with the learned potential OrbMol-v2, 4 runs (2 to 6 atoms): 10 to 28 s each on 4 vCPUs (AMD EPYC).", "PBE0-D3(BJ) relaxations and vibrations, in the DFT code, 2 runs (5 to 6 atoms): 458 to 553 s each on 8 vCPUs (AMD EPYC).", "single points in four functionals, with PBE0's charges and bond orders, in the DFT code, 3 runs (5 to 8 atoms): 95 to 176 s each on 8 vCPUs (AMD EPYC).", "PBE0-D3(BJ) relaxations and vibrations, in the DFT code, 2 runs (2 to 3 atoms): 8 to 9 s each on 4 vCPUs (AMD EPYC).", "single points in four functionals, with PBE0's charges and bond orders, in the DFT code, 2 runs (2 to 3 atoms): 8 to 10 s each on 4 vCPUs (AMD EPYC).", "PBE0 single points without and with spin–orbit coupling, in the DFT code, 4 runs (2 to 6 atoms): 3 to 20 s each on 4 vCPUs (AMD EPYC).", "CCSD(T) in a triple-zeta basis, and MP2 in a quadruple-zeta one, in the DFT code, 3 runs (5 to 8 atoms): 72 to 226 s each on 16 vCPUs (AMD EPYC).", "CCSD(T) in a triple-zeta basis, and MP2 in a quadruple-zeta one, in the DFT code, 2 runs (2 to 3 atoms): 3 to 7 s each on 4 vCPUs (AMD EPYC).", "search for the saddle point, with the learned potential OrbMol-v2 (8 atoms): 87 s on 4 vCPUs (AMD EPYC).", "PBE0-D3(BJ) saddle search and vibrations, in the DFT code (8 atoms): 1,353 s on 8 vCPUs (AMD EPYC).", "PBE0 single points without and with spin–orbit coupling, in the DFT code (8 atoms): 22 s on 8 vCPUs (AMD EPYC)."]}